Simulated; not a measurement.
{"formula": "Ca4Sb2S", "space_group": "I-42d", "property": "electronic permittivity and Born charges", "method": {"name": "HSE06 perturbation theory, with the ions held, on the structure from r²SCAN+rVV10", "program": "dft", "known_error": "In our tests of HSE06 on 19 crystals without moments, the electronic permittivity was typically 2% from the measured one, and at worst 35% too low."}, "notes": ["The indices and the reflectance, at normal incidence, hold well below the gap and above the vibrations, and the polarisability is by Clausius and Mossotti's relation. A single permittivity is a mean over directions, and the single index and the reflectance follow from the mean electronic permittivity. The principal indices are listed lowest first, and the birefringence is their spread.", "Tensors have x along a and y in the plane of a and b, and a Born tensor is that of the atom at its site's listed position, with a row for each direction of the field.", "The structure's stability wasn't tested in HSE06.", "The values leave out spin–orbit coupling.", "The remaining notes are on the crystal's structure and ground state.", "The gap in r²SCAN+rVV10 is typically 20 to 30% too narrow, by our tests.", "With spin–orbit coupling a gap in r²SCAN+rVV10 is usually too narrow, so it needn't be nearer the real one than the gap without."], "caution": "Some of these results are doubtful; see the notes after them.", "structure": {"cell": {"a": 9.103, "c": 9.419}, "sites": [["Ca", "16e", 0.071, 0.1903, 0.3041], ["Sb", "8d", 0.3724, 0.25, 0.125], ["S", "4a", 0, 0, 0]], "relaxed_in": "r²SCAN+rVV10", "starting_structure": "a calculated one from the Materials Project"}, "values": {"electronic_permittivity": 7.8, "refractive_index": 2.79, "principal_refractive_indices": [2.772, 2.772, 2.835], "birefringence": 0.063, "reflectance_below_the_gap": 0.223, "electronic_polarisability_Å3_per_formula_unit": 32.3, "electronic_permittivity_tensor": [[7.68, 0, 0], [0, 7.68, 0], [0, 0, 8.04]], "born_charges_e": [{"site": "Ca", "mean": 2.23, "tensor": [[2.35, -0.19, -0.23], [-0.16, 2.08, 0], [-0.19, -0.01, 2.27]]}, {"site": "Sb", "mean": -2.94, "tensor": [[-2.84, 0, 0], [0, -2.91, 0.13], [0, 0.02, -3.07]]}, {"site": "S", "mean": -3.05, "tensor": [[-3.11, -0.08, 0], [0.08, -3.11, 0], [0, 0, -2.92]]}]}, "ground_state": {"method": "r²SCAN+rVV10", "program": "dft", "energy_above_hull_meV_per_atom": 68, "magnetic_order": "none"}, "notes_on_the_results": {"notes": ["Where the gap without exact exchange is narrow or closed, as it is here, HSE06's electronic permittivity can be far off."]}, "run_times": {"this_property": ["HSE06 single point (14 atoms, 3×3×3 k-mesh): 81 s on 16 vCPUs (Intel Xeon).", "HSE06 DFPT permittivity and Born charges with their ground state (14 atoms, 3×3×3 k-mesh, further k-points of its own for the field's response): 2.1 min on 32 vCPUs (Intel Xeon).", "Together these used 89 vCPU-minutes."]}}